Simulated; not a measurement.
{"formula": "Cu0.5Ag0.5GaSe2", "space_group": "I-42d", "property": "random alloy", "of": {"alloy": "Cu1-xAgxGaSe2", "x": 0.5}, "method": {"name": "r²SCAN on a special quasirandom cell of 96 atoms, at 0 K and without the entropy of mixing; the gap is HSE06's without spin–orbit coupling, self-consistent on one k-point, plus what a dense mesh adds in the end members, and with degenerate band edges averaged", "program": "The DFT code, and icet 4.0 for the arrangement", "known_error": "In our tests on 14 alloys of tetrahedral semiconductors, the gap (with spin–orbit coupling, where that was calculated) was on average 0.2 eV narrower than the measured one (mostly at low temperature); outside the nitrides the bowing was on average 0.1 eV off, and usually too small; and six alloys' interaction parameters lay on average 0.03 eV from those fitted to phase diagrams, usually above."}, "notes": ["The gap with spin–orbit coupling is HSE06's, less the 0.03 eV that the coupling takes from the end members' gaps in r²SCAN, in proportion.", "The distances are means over each shared site's 4 nearest atoms.", "The formation energy is relative to fcc Ag, fcc Cu, α-Ga and trigonal Se."], "values": {"band_gap_eV": 1.31, "band_gap_with_spin_orbit_eV": 1.28, "gap_type": "direct", "valence_top_at": "Γ", "conduction_bottom_at": "Γ", "bowing_at_this_x_eV": 0.28, "end_members_gaps_in_this_structure_eV": {"CuGaSe2": 1.35, "AgGaSe2": 1.4}, "mixing_energy_meV_per_atom": 9.0, "interaction_parameter_eV_per_shared_site": 0.143, "formation_energy_eV_per_atom": -0.549, "density_g_per_cm3": 5.58, "volume_Å3_per_atom": 23.3, "volume_above_vegards_law_percent": -0.1, "mean_nearest_neighbour_distances_Å": {"Cu–Se": 2.43, "Ag–Se": 2.62}}, "structure": {"cell": {"a": 5.786, "c": 11.136}, "sites": [[{"Cu": 0.5, "Ag": 0.5}, "4a", 0, 0, 0], ["Ga", "4b", 0, 0, 0.5], ["Se", "8d", 0.2643, 0.25, 0.125]], "relaxed_in": "r²SCAN", "starting_structure": "one between the relaxed CuGaSe2 and AgGaSe2, both begun in the structure of CuGaSe2, which is a measured one from the Crystallography Open Database"}, "ground_state": {"method": "r²SCAN", "program": "dft", "energy_above_hull_meV_per_atom": 9}, "notes_on_the_results": {"notes": ["The structure is the supercell's average, in CuGaSe2's symmetry, and the atoms lie up to 0.25 Å from its sites. A learned potential took the relaxation's first steps, and DFT finished it.", "Another structure of this formula, one from the Materials Project in space group I-4, lies 2 meV per atom above the crystal, which counts as a tie, and has nearly the same volume."]}, "run_times": {"this_property": ["r²SCAN single point, 3 runs (8 atoms): from 16 s (75 k-points, spin-polarised) to 24 s (256 k-points) on 4 vCPUs (Intel Xeon), summing to 56 s.", "r²SCAN relaxation (8 atoms, 5×5×5 k-mesh, 5 steps): 35 s on 4 vCPUs (Intel Xeon).", "r²SCAN single point with band energies, 2 runs (8 atoms, 147 k-points): 11 s (bands at 3 k-points) and 34 s (bands at 90 k-points) on 4 vCPUs.", "The learned potential PET-MAD, first guess at the structure, which DFT may not use (8 atoms): 12 s on 4 vCPUs (AMD EPYC).", "r²SCAN single point, 7 runs (8 atoms): from 9 s (6×6×6 k-mesh) to 13 s (96 k-points) on 4 vCPUs (AMD EPYC), summing to 77 s.", "r²SCAN relaxation, 2 runs (8 atoms): 14 s (5×5×5 k-mesh, 4 steps) and 14 s (75 k-points, 5 steps) on 4 vCPUs (AMD EPYC).", "r²SCAN relaxation (96 atoms, 2×2×2 k-mesh, 4 steps): 1.7 min on 16 vCPUs (AMD EPYC).", "r²SCAN single point with band energies, 4 runs (8 atoms): from 7 s (12 k-points, bands at 3 k-points) to 19 s (5×5×5 k-mesh, bands at 70 k-points) on 4 vCPUs (AMD EPYC), summing to 43 s.", "r²SCAN single point with band energies (96 atoms, 1 k-point, bands at 1 k-point): 30 s on 16 vCPUs (AMD EPYC).", "The learned potential PET-MAD, relaxations of the shaken end members, with the choice of their supercell (96 atoms): 58 s on 4 vCPUs (AMD EPYC).", "HSE06 single point with band energies, 4 runs (8 atoms, bands at 3 k-points): from 19 s (12 k-points) to 30 s (5×5×5 k-mesh) on 16 vCPUs (AMD EPYC), summing to 1.7 min.", "icet and the learned potential PET-MAD, search for a special quasirandom structure, and its relaxation to start DFT from (96 atoms): 67 s on 4 vCPUs (AMD EPYC).", "r²SCAN+SOC single point with band energies, 2 runs (8 atoms, 12 k-points, bands at 3 k-points): 18 s each on 4 vCPUs (AMD EPYC).", "HSE06 single point with unfolded bands (96 atoms, 1 k-point, bands at 1 k-point): 24 min on 32 vCPUs (AMD EPYC).", "Together these used 14 vCPU-hours.", "Its runs, timed or not, include those on its pure end members."]}}